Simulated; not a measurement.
{"formula": "Hf2Ta2C3", "space_group": "C2/m", "property": "surface energy and work function", "of": {"face": "(1 0 0)", "terminations": ["Hf, with Ta at 0.19 Å beneath it as cut", "C, with Hf at 1.26 Å beneath it as cut"]}, "method": {"name": "r²SCAN on a slab", "program": "dft", "known_error": "In our r²SCAN tests, work functions were 0.2 eV too low on average and up to 0.7 (37 faces of 16 crystals), and five elements' mean surface energies within 21% of measurement; compounds' are untested."}, "notes": ["The surface stress is rough: in our test on one face of a metal, it went from 0.8 to 1.9 N/m with the mesh and the thickness.", "The slab's two sides differ, so its energy and stress are their means, and any pair of numbers is in the order of the terminations.", "The slab is bare and stoichiometric. A learned potential (PET-OMat) chose its cut and starting positions, from which r²SCAN relaxed it, with its middle held. A reconstruction may have been missed, and no other thickness was tried.", "The values leave out spin–orbit coupling."], "values": {"mean_surface_energy_J_per_m2": 3.43, "work_function_eV": [4.75, 5.82], "mean_tensile_surface_stress_averaged_over_directions_N_per_m": -0.2, "outer_atoms_move_out_from_slab_middle_A": [{"Hf": -0.09}, {"C": -0.21}]}, "structure": {"cell": {"a": 10.821, "b": 3.225, "c": 5.486, "beta": 103.78}, "sites": [["Hf", "4i", 0.3798, 0, 0.1377], ["Ta", "4i", 0.138, 0, 0.3568], ["C", "2a", 0, 0, 0], ["C", "4i", 0.2505, 0, 0.7484]], "relaxed_in": "r²SCAN", "starting_structure": "a calculated one from the Alexandria database", "slab": {"atoms": 21, "thickness_A": 15.8, "surface_cell": {"a": 3.23, "b": 5.49, "gamma": 90.0}}}, "ground_state": {"method": "r²SCAN", "program": "dft", "energy_above_hull_meV_per_atom": 39, "magnetic_order": "none"}, "notes_on_the_results": {"notes": ["The cut breaks 22.6 Hf–Ta (3.20 Å), 11.3 Hf–C (2.31 Å), 5.7 Hf–Hf (3.31 Å), 5.7 Ta–C (2.16 Å) and 5.7 Ta–Ta (3.69 Å) bonds per nm², for the two new faces together.", "Another cut of this face gives 3.24 J/m²."]}, "run_times": {"this_property": ["The learned potential PET-OMat, first guess at the structure, which DFT may not use (7 atoms): 8 s on 4 vCPUs (Intel Xeon).", "The learned potential PET-OMat, screening and relaxations of candidate slabs, 4 runs (at most 112 atoms): from 26 s (1 face) to 95 s (15 faces) on 16 vCPUs, summing to 3.6 min.", "r²SCAN relaxation in a fixed cell, 2 runs (cell with vacuum, 6 steps): 67 s (21 atoms, 84 k-points) and 2.2 min (28 atoms, 72 k-points) on 4 vCPUs (AMD EPYC 9R45).", "r²SCAN single point, 3 runs: from 1.7 min (7 atoms, 2,176 k-points) to 5.0 min (28 atoms, 136 k-points, cell with vacuum) on 4 vCPUs (Intel Xeon), summing to 8.7 min.", "r²SCAN single point (7 atoms, 2,210 k-points): 23 s on 16 vCPUs (AMD EPYC).", "r²SCAN relaxation in a fixed cell, 2 runs (cell with vacuum): 45 s (21 atoms, 84 k-points, 5 steps) and 2.3 min (42 atoms, 42 k-points, 6 steps) on 16 vCPUs (Intel Xeon).", "r²SCAN single point, 4 runs: from 33 s (14 atoms, 1,170 k-points) to 65 s (42 atoms, 90 k-points, cell with vacuum) on 16 vCPUs, summing to 3.1 min.", "Together these used 3.5 vCPU-hours.", "These runs were for 4 cuts of its faces together."]}}